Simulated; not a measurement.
{"formula": "Nd2CuO4", "space_group": "I4/mmm", "property": "lattice thermal conductivity", "of": {"temperature_K": 600}, "method": {"name": "the phonons' Boltzmann equation with three-phonon, four-phonon and isotope scattering but none by spins, and wave-like tunnelling between branches, on forces from r²SCAN", "program": "Our DFT code, phono3py 4.13 and FourPhonon 1.3, with our own scripts for the force constants", "known_error": "In our test of r²SCAN near 300 K on 7 crystals with such strongly damped phonons, it was typically a factor of 1.4 from the measured value, and mostly too low. None of those was a metal or a magnet, or held hydrogen."}, "notes": ["The conductivity is a mean over directions, for the perfect lattice as it is at 0 K, whether or not that survives to this temperature.", "The force constants were fitted to the forces in 50 randomly displaced supercells, with Born charges found by perturbation theory in our DFT code with PBEsol+U, on the crystal as relaxed in that, with a U of 7 eV on Cu.", "The strongest bonds set the cubic forces' share, which says little of a loosely held atom.", "The carriers' medians are weighted by the heat that each mode carries, and that of the free path needn't be the product of the other two. These medians follow whichever modes still carry the heat, so more scattering can raise them.", "Branches are counted from the lowest at each wavevector.", "The phonons' mesh has 1,690 wavevectors, and a listed mode's share of the heat is that of all its equivalent wavevectors together. The modes nearest Γ also stand for the longer waves that the mesh misses, so their shares, and those of the lowest frequencies, depend on the mesh.", "Tunnelling between branches is in the conductivity, and is left out of the shares of the heat and of the medians.", "The 4f levels of Nd, which scatter phonons and hold heat in a real crystal, are left out.", "An element's sites are numbered in the order in which the structure lists them.", "The heat capacity and the diffusivity too are the vibrations' alone.", "Wavevectors q are in the reciprocal axes of the conventional cell.", "Our tests of these vibrations against measurement had no crystal with a partly filled 4f shell in the core.", "The remaining notes are on the crystal's structure and ground state.", "Nd is calculated as trivalent, with its 4f electrons held in the core, so their moment and levels are left out. Its PAW file is pslibrary's, regenerated with an added f projector that was set by agreement with VASP.", "r²SCAN can choose the wrong magnetic order, or give one to a crystal that really has none."], "caution": "Some of these results are doubtful; see the notes after them.", "values": {"conductivity_W_per_m_K": 3.7, "conductivity_by_axis_W_per_m_K": {"a": 4.4, "b": 4.4, "c": 2.2}, "isotopically_pure_conductivity_W_per_m_K": 3.7, "conductivity_in_100_nm_grains_W_per_m_K": 3.1, "conductivity_by_axis_within_one_100_nm_grain_W_per_m_K": {"a": 3.7, "b": 3.7, "c": 1.8}, "frequency_below_which_heat_is_carried_in_100_nm_grains_cm-1": {"50%": 113, "90%": 434}, "percent_of_heat_by_the_lowest_three_branches_in_100_nm_grains": 51, "lattice_thermal_diffusivity_mm2_per_s": 1.3, "isochoric_heat_capacity_MJ_per_m3_K": 2.89, "heat_carriers": {"median_free_path_nm": 4.1, "median_speed_km_per_s": 3.1, "median_lifetime_ps": 2.1, "percent_of_heat_capacity_that_carries_half_the_heat": 3.3}, "frequency_below_which_heat_is_carried_cm-1": {"50%": 89, "90%": 424}, "percent_of_heat_by_frequency_cm-1": {"0 to 50": 27, "50 to 100": 27, "100 to 150": 13, "150 to 200": 8, "200 to 250": 3, "250 to 300": 2, "300 to 350": 1, "350 to 400": 6, "400 to 450": 9, "450 to 500": 4, "over 500": 2}, "percent_of_heat_by_branch": {"1": 12, "2": 30, "3": 18, "4": 3, "5": 4, "6": 2, "7 to 21": 31}, "modes_that_carry_the_most_heat": [{"branch": 2, "at": "q = (1/13, 0, 0)", "equivalent_wavevectors": 4, "frequency_cm-1": 27, "speed_km_per_s": 4.0, "lifetime_ps": 85, "percent_of_heat": 8.6}, {"branch": 2, "at": "q = (1/13, 0, 1/5)", "equivalent_wavevectors": 8, "frequency_cm-1": 30, "speed_km_per_s": 3.6, "lifetime_ps": 19, "percent_of_heat": 2.5}, {"branch": 3, "at": "q = (1/13, 0, 0)", "equivalent_wavevectors": 4, "frequency_cm-1": 38, "speed_km_per_s": 5.8, "lifetime_ps": 11, "percent_of_heat": 2.3}, {"branch": 3, "at": "q = (0, 0, 1/5)", "equivalent_wavevectors": 2, "frequency_cm-1": 31, "speed_km_per_s": 5.7, "lifetime_ps": 27, "percent_of_heat": 2.1}, {"branch": 1, "at": "q = (1/13, 0, 1/5)", "equivalent_wavevectors": 8, "frequency_cm-1": 29, "speed_km_per_s": 3.5, "lifetime_ps": 15, "percent_of_heat": 1.8}, {"branch": 3, "at": "q = (1/13, 1/13, 0)", "equivalent_wavevectors": 4, "frequency_cm-1": 61, "speed_km_per_s": 6.2, "lifetime_ps": 8.8, "percent_of_heat": 1.8}, {"branch": 3, "at": "q = (1/13, 0, 1/5)", "equivalent_wavevectors": 8, "frequency_cm-1": 45, "speed_km_per_s": 5.1, "lifetime_ps": 6.1, "percent_of_heat": 1.6}, {"branch": 3, "at": "q = (1/13, 1/13, 1/5)", "equivalent_wavevectors": 8, "frequency_cm-1": 63, "speed_km_per_s": 5.7, "lifetime_ps": 5.3, "percent_of_heat": 1.5}], "heat_capacity_weighted_anharmonic_linewidth_percent_of_frequency": 6.0, "cubic_forces_at_classical_thermal_displacements_percent_of_harmonic": 23, "four_phonon_percent_of_heat_carrying_phonons_scattering": 15, "tunnelling_percent_of_conductivity": 12}, "structure": {"cell": {"a": 3.949, "c": 12.267}, "sites": [["Nd", "4e", 0, 0, 0.351], ["Cu", "2a", 0, 0, 0], ["O", "4c", 0, 0.5, 0], ["O", "4d", 0, 0.5, 0.25]], "relaxed_in": "r²SCAN", "starting_structure": "a measured one from the Crystallography Open Database"}, "ground_state": {"method": "r²SCAN", "program": "our DFT code", "energy_above_hull_meV_per_atom": 0, "magnetic_order_without_4f_moments": "antiferromagnetic"}, "notes_on_the_results": {"notes": ["The forces are those of the antiferromagnetic state that was calculated, at 0 K. Its spins then have less symmetry than the crystal, so the fit averages the force constants over their domains, and misses the harmonic forces by 1.0%. Heat that the spins carry is left out, and so is their scattering of phonons. That scattering would lower the lattice's part, above all where the spins are disordered. In our test at 300 K, MnF₂, MnO and MnTe, and NiO and Fe₂O₃ with a U, came out at 0.7 to 1.4 times their measured conductivities, but Cr₂O₃ at 3.4 times.", "The conductivity would be 16% higher without four-phonon scattering, and 1% higher in the relaxation-time approximation.", "Our own correction for the longest sound waves, which phono3py's mesh samples poorly, gives 9% of the conductivity.", "The grains' walls are taken to scatter every phonon. The conductivity in grains includes 0.45 W/(m K) of tunnelling, which was calculated again with the walls' scattering added to the modes' widths. The values by axis within one grain include tunnelling.", "Tunnelling isn't calculated again for the mean values without four-phonon scattering and with one isotope of each element, but is held at 0.45 W/(m K).", "By the fitted force constants, the lowest optical mode at Γ is 122 cm⁻¹, moving the atoms mostly perpendicular to c, with 53% of its kinetic energy on Cu, 26% on O (24% on O1) and 22% on Nd; and the lowest mode of the waves that double the cell, at the zone-boundary point q = (0, 0, 1), is 57 cm⁻¹, moving the atoms mostly perpendicular to c, with 91% of its kinetic energy on Nd. A mode can be low because its atoms are heavy, so these shares needn't show which atom is held most loosely.", "At 600 K its phonons are strongly damped. Heat then also shifts their frequencies, which is left out, and can change the value by a third or more.", "A separate calculation of its harmonic spectrum, by frozen waves, found no imaginary mode at its own wavevectors.", "The remaining notes are on the crystal's structure and ground state.", "Learned potentials relaxed some other structures of this formula and put them higher, and DFT didn't calculate them, so one may still be lower.", "Without a U, the gap in r²SCAN of a compound with moments on an open d shell can be several times too narrow."]}, "run_times": {"this_property": ["Drawing of randomly displaced supercells: 1 s on 4 vCPUs (AMD EPYC).", "Our DFT code, r²SCAN single point, 54 runs (spin-polarised): from 43 s (42 atoms, 36 k-points) to 2.7 min (70 atoms, 45 k-points) on 16 vCPUs (AMD EPYC), summing to 73 min.", "Our DFT code, PBEsol+U single point, 6 runs (14 atoms, spin-polarised): from 9 s (36 k-points, light settings) to 29 s (256 k-points) on 4 vCPUs (AMD EPYC), summing to 98 s.", "Our DFT code, PBEsol+U search for the lowest filling of the orbitals, 2 runs (14 atoms, 3×3×3 k-mesh, spin-polarised, light settings): 8 to 11 s each on 4 vCPUs (AMD EPYC).", "Our DFT code, PBEsol+U relaxation (14 atoms, 120 k-points, spin-polarised, 6 steps): 28 s on 16 vCPUs (AMD EPYC).", "Our DFT code, PBEsol+U single point with band energies, 3 runs (14 atoms, 200 k-points, spin-polarised): from 10 s (bands at 33 k-points) to 17 s (bands at 128 k-points) on 16 vCPUs (AMD EPYC), summing to 38 s.", "Our DFT code, PBEsol+U DFPT permittivity and Born charges with their ground state (14 atoms, 200 k-points, 800-point k-mesh for the field's response in a reduced basis, spin-polarised): 4.6 min on 16 vCPUs (AMD EPYC).", "phono3py and FourPhonon, phonon Boltzmann transport with three-phonon scattering and randomly sampled four-phonon processes, after a fit of force constants to given forces (7 atoms, 1,690 three-phonon q-points): 4.2 min on 16 vCPUs (AMD EPYC).", "Together these used 22 vCPU-hours."]}}